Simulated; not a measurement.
{"material": "amorphous SiO₂/largely crystalline HfO₂ with an oxide layer of 75% Rb and 25% Mg", "family": "dipole layers between amorphous silica and largely crystalline hafnia", "design": {"dopant": "Rb", "codopant": "Mg", "share": 25}, "added_cations_1e14_per_cm2": {"Mg": 1.81, "Rb": 5.44}, "method": "Learned potentials made this structure. NEP89 quenched the two films, and PET-MAD relaxed them, and then, with every mass set to 25 u, melted the middle of the stack at 5000 K, held it at 3200 K for 4.5 ps, cooled it to 1400 K in 9 ps and then to 100 K, and relaxed it. r²SCAN at 500 eV (PAW, Γ point, dipole correction) then relaxed it for up to 12 steps, towards 0.12 eV/Å. Atoms tagged 0 stayed where the potentials put them, and those tagged 2 moved as one body. The undoped stacks' and crystalline oxides' values were calculated beforehand in the DFT code, with the same PAW files. A threshold shift is the vacuum step of a blank, which is the same stack with a layer of HfO₂, less this stack's.", "check_against_measurements": "This method missed its check: for six elements, differences between mean shifts were 0.32 V off, where 0.25 was allowed and predicting no change gives 0.44. That supports a large change's direction, and not its size. The other quantities are unchecked. No measured shift was compared for Rb.", "limits": "There is no silicon channel, gate metal or fixed charge, and the layer was put at the interface by hand. The potentials have no explicit long-range electrostatics. PET-MAD's energies favour large dipoles more than r²SCAN's do, so it probably exaggerates differences between layers. The slab's free faces can set its gap. The melt's height is fixed by an assumed volume for each oxide, which the added thickness mostly repeats.", "note": "This is one small glass. Its step scatters from glass to glass by 0.6 to 1.2 V, depending on the layer, so only the mean of many is a prediction. A state's shares are as the DFT code divides it among the atoms, and another division would give other shares.", "zero_of_the_shifts": "The blank only adds HfO₂ to HfO₂, which should shift nothing, yet its vacuum step lies 0.26 ± 0.05 V from that of the stack with no layer, for an unknown cause. So the zero of these shifts is unsure by about that much, and those from the blank were mostly more negative than the measured ones.", "threshold_shift_of_all_cells_V": {"mean": -1.719, "standard_error": 0.12, "cells": 122, "mean_from_the_stack_with_no_layer": -1.463}, "r2SCAN": {"vacuum_step_hafnia_less_silica_eV": -3.061, "slab_gap_eV": 2.317, "highest_filled_state_shares": {"O": 0.93, "Si": 0.06, "Hf": 0.0, "Rb": 0.01, "Mg": 0.0}, "lowest_empty_state_shares": {"O": 0.39, "Si": 0.0, "Hf": 0.61, "Rb": 0.0, "Mg": 0.0}, "threshold_shift_V": 1.381, "largest_force_left_eV_per_angstrom": 0.085, "dopants": {"Mg": {"effective_coordination_number": 4.15, "oxygen_bond_angstrom": 2.062, "share_of_its_oxygens_on_Si": 0.5, "share_of_its_oxygens_on_Hf": 0.62}, "Rb": {"effective_coordination_number": 5.28, "oxygen_bond_angstrom": 2.887, "share_of_its_oxygens_on_Si": 0.96, "share_of_its_oxygens_on_Hf": 0.08}}, "Si_O_Si_bridges": 41, "oxygens_on_one_Si": 14, "O_O_bonds": 0}, "structure_from_the_learned_potentials": {"cell_angstrom": [10.5, 10.5, 29.0], "elements": "O O Si O O Si O Si Si O O O Si O O O O O O O O O O Si O O O O O Si Si O Si Si O O O O Si O O O O Si Si O Si Si Si O O Si Si O Si O O O Si O O O Si O Si O O Si O O O Si O O Hf O O O Hf O Hf O O O O O O Hf O O Hf O O O O O Hf O Hf O Hf O Hf O Hf Hf O Hf Hf Hf O Hf O O Hf O O Hf O Hf O Hf O O O O O O O O Hf Hf O Hf O O O O Hf O Hf O O O Rb O Rb Rb Rb Mg O O O O Rb Rb Mg", "tags": "1011100100000111101111000110011001011110001000101000001011010010000110101212212112111221121111211222112222122221212121221122122111121112222112121111111111111", "positions_angstrom": [[0.263, 9.685, 12.07], [4.267, 9.809, 8.765], [1.565, 1.77, 14.051], [8.078, 2.641, 14.478], [8.702, 0.451, 13.292], [1.011, 0.326, 6.718], [6.202, 9.382, 6.845], [1.073, 0.421, 11.396], [4.406, 6.244, 7.187], [1.91, 1.123, 5.616], [3.037, 5.492, 7.577], [6.726, 3.792, 5.157], [10.164, 8.204, 6.605], [0.894, 6.15, 10.149], [2.408, 8.098, 9.599], [0.121, 2.452, 14.253], [8.365, 2.527, 11.796], [7.624, 4.59, 7.575], [8.78, 6.069, 18.073], [2.364, 0.073, 10.484], [1.788, 1.343, 12.509], [6.074, 6.399, 17.954], [8.337, 10.475, 7.835], [10.288, 6.881, 9.147], [7.386, 8.302, 8.884], [1.999, 3.909, 9.375], [8.257, 9.288, 11.317], [5.408, 3.419, 7.439], [9.9, 5.67, 8.141], [4.074, 4.25, 19.268], [9.207, 9.556, 12.618], [10.489, 1.35, 7.423], [3.357, 1.663, 6.143], [1.095, 4.596, 10.551], [8.288, 2.269, 6.504], [10.134, 3.898, 10.595], [1.793, 4.49, 12.026], [1.898, 5.542, 14.532], [7.758, 7.957, 10.441], [9.252, 4.658, 5.653], [2.946, 2.609, 7.424], [0.332, 9.541, 5.992], [6.57, 7.321, 11.238], [2.288, 4.052, 7.753], [7.985, 3.82, 6.185], [8.599, 2.178, 9.139], [9.364, 2.471, 10.535], [4.647, 9.438, 7.224], [2.662, 9.564, 9.2], [0.233, 6.815, 5.97], [1.908, 10.267, 7.942], [6.268, 4.406, 8.428], [8.918, 1.454, 7.742], [4.84, 5.424, 5.821], [9.457, 2.509, 15.385], [10.433, 8.205, 8.219], [1.022, 9.946, 18.041], [6.28, 3.932, 9.916], [7.622, 9.087, 7.499], [9.135, 7.082, 10.282], [4.16, 0.255, 6.371], [5.475, 5.844, 8.395], [7.736, 1.75, 13.104], [4.175, 7.852, 6.977], [10.364, 5.351, 6.609], [8.543, 8.26, 6.446], [1.026, 4.237, 6.752], [2.669, 4.535, 13.53], [9.178, 8.579, 13.886], [4.233, 2.712, 5.227], [10.478, 1.301, 10.612], [5.255, 3.833, 5.842], [9.531, 1.046, 16.178], [6.698, 0.77, 23.782], [7.145, 2.444, 19.645], [6.701, 4.269, 23.792], [1.446, 0.767, 23.783], [8.191, 0.565, 19.703], [2.742, 9.51, 23.414], [0.395, 0.75, 20.179], [7.179, 6.137, 19.566], [9.468, 2.517, 22.023], [5.683, 0.775, 20.227], [9.624, 3.839, 16.285], [6.051, 2.178, 18.022], [9.139, 7.769, 23.835], [6.746, 6.016, 21.831], [4.594, 0.932, 18.433], [0.396, 4.344, 20.078], [6.742, 9.519, 21.825], [1.84, 6.044, 19.725], [0.644, 2.475, 18.197], [2.863, 4.275, 20.371], [5.64, 7.703, 20.178], [6.747, 2.526, 21.829], [0.865, 5.995, 17.971], [9.712, 4.212, 18.297], [1.494, 6.013, 21.831], [2.744, 2.513, 23.417], [6.698, 7.77, 23.784], [6.952, 9.465, 19.744], [8.085, 4.318, 19.759], [7.994, 9.516, 23.409], [4.214, 9.512, 22.023], [0.08, 0.767, 22.309], [7.995, 2.515, 23.413], [2.944, 7.913, 19.557], [7.995, 6.016, 23.416], [2.743, 6.011, 23.418], [0.08, 7.766, 22.31], [3.888, 7.763, 23.841], [1.804, 2.477, 19.754], [3.892, 4.262, 23.843], [5.529, 9.485, 18.269], [5.328, 7.764, 22.313], [0.43, 7.789, 20.01], [4.217, 6.014, 22.03], [9.73, 0.795, 18.291], [1.446, 7.763, 23.786], [0.083, 4.267, 22.313], [3.589, 2.878, 18.527], [1.824, 9.58, 19.844], [9.139, 0.764, 23.834], [9.466, 9.517, 22.018], [2.983, 0.706, 19.773], [3.887, 0.758, 23.836], [1.497, 2.523, 21.83], [3.553, 0.276, 16.91], [3.212, 7.897, 16.671], [3.624, 5.639, 18.526], [4.574, 7.611, 18.254], [5.334, 4.266, 22.317], [5.515, 4.239, 20.014], [2.107, 9.595, 16.362], [1.673, 0.379, 14.903], [4.219, 2.516, 22.03], [1.493, 9.514, 21.827], [9.142, 4.264, 23.837], [5.328, 0.764, 22.311], [8.233, 7.899, 19.704], [9.863, 7.72, 18.195], [1.45, 4.266, 23.791], [0.418, 8.147, 16.293], [9.467, 6.016, 22.027], [5.254, 9.673, 11.93], [8.652, 2.486, 18.296], [4.25, 2.47, 10.915], [10.074, 6.134, 13.133], [6.767, 4.889, 12.322], [9.435, 9.531, 15.587], [6.186, 1.54, 12.98], [4.178, 4.799, 13.166], [2.629, 2.986, 14.233], [8.915, 9.426, 17.618], [5.269, 3.011, 15.288], [4.032, 6.327, 10.709], [1.708, 6.514, 16.173]]}, "structure_after_r2SCAN": {"cell_angstrom": [10.5, 10.5, 29.0], "elements": "O O Si O O Si O Si Si O O O Si O O O O O O O O O O Si O O O O O Si Si O Si Si O O O O Si O O O O Si Si O Si Si Si O O Si Si O Si O O O Si O O O Si O Si O O Si O O O Si O O Hf O O O Hf O Hf O O O O O O Hf O O Hf O O O O O Hf O Hf O Hf O Hf O Hf Hf O Hf Hf Hf O Hf O O Hf O O Hf O Hf O Hf O O O O O O O O Hf Hf O Hf O O O O Hf O Hf O O O Rb O Rb Rb Rb Mg O O O O Rb Rb Mg", "tags": "1011100100000111101111000110011001011110001000101000001011010010000110101212212112111221121111211222112222122221212121221122122111121112222112121111111111111", "positions_angstrom": [[0.314, 9.804, 12.106], [4.267, 9.809, 8.765], [1.552, 1.966, 13.828], [8.042, 2.704, 14.325], [8.687, 0.376, 13.39], [1.011, 0.326, 6.718], [6.202, 9.382, 6.845], [1.12, 0.469, 11.316], [4.406, 6.244, 7.187], [1.91, 1.123, 5.616], [3.037, 5.492, 7.577], [6.726, 3.792, 5.157], [10.164, 8.204, 6.605], [0.886, 6.145, 10.142], [2.421, 8.045, 9.52], [0.089, 2.634, 13.956], [8.399, 2.379, 11.744], [7.624, 4.59, 7.575], [8.851, 6.332, 17.728], [2.405, -0.001, 10.477], [1.835, 1.536, 12.306], [6.167, 6.676, 17.585], [8.337, 10.475, 7.835], [10.288, 6.881, 9.147], [7.386, 8.302, 8.884], [1.992, 3.893, 9.364], [8.323, 9.36, 11.235], [5.408, 3.419, 7.439], [9.9, 5.67, 8.141], [4.165, 4.519, 18.9], [9.245, 9.546, 12.554], [10.489, 1.35, 7.423], [3.357, 1.663, 6.143], [1.101, 4.6, 10.527], [8.288, 2.269, 6.504], [10.154, 3.87, 10.64], [1.849, 4.531, 11.967], [1.958, 5.706, 14.36], [7.783, 7.992, 10.431], [9.252, 4.658, 5.653], [2.946, 2.609, 7.424], [0.332, 9.541, 5.992], [6.613, 7.381, 11.272], [2.288, 4.052, 7.753], [7.985, 3.82, 6.185], [8.599, 2.178, 9.139], [9.406, 2.436, 10.498], [4.647, 9.438, 7.224], [2.668, 9.52, 9.166], [0.233, 6.815, 5.97], [1.908, 10.267, 7.942], [6.268, 4.406, 8.428], [8.918, 1.454, 7.742], [4.84, 5.424, 5.821], [9.47, 2.699, 15.134], [10.433, 8.205, 8.219], [1.069, 10.203, 17.741], [6.299, 3.926, 9.912], [7.622, 9.087, 7.499], [9.144, 7.092, 10.292], [4.16, 0.255, 6.371], [5.475, 5.844, 8.395], [7.722, 1.675, 13.045], [4.175, 7.852, 6.977], [10.364, 5.351, 6.609], [8.543, 8.26, 6.446], [1.026, 4.237, 6.752], [2.726, 4.651, 13.415], [9.222, 8.51, 13.766], [4.233, 2.712, 5.227], [10.526, 1.272, 10.466], [5.255, 3.833, 5.842], [9.611, 1.273, 15.958], [6.807, 1.034, 23.42], [7.231, 2.702, 19.297], [6.81, 4.534, 23.43], [1.556, 1.032, 23.421], [8.291, 0.837, 19.431], [2.851, 9.775, 23.052], [0.515, 1.028, 19.845], [7.257, 6.395, 19.206], [9.577, 2.782, 21.661], [5.778, 1.025, 19.869], [9.638, 4.074, 15.965], [6.156, 2.41, 17.671], [9.249, 8.034, 23.473], [6.855, 6.281, 21.468], [4.692, 1.168, 18.086], [0.5, 4.592, 19.742], [6.852, 9.784, 21.463], [1.948, 6.312, 19.378], [0.744, 2.742, 17.852], [2.973, 4.542, 20.023], [5.738, 7.973, 19.813], [6.856, 2.791, 21.466], [0.934, 6.22, 17.666], [9.793, 4.476, 17.963], [1.604, 6.278, 21.468], [2.854, 2.778, 23.054], [6.808, 8.035, 23.422], [7.098, 9.714, 19.355], [8.172, 4.586, 19.416], [8.103, 9.781, 23.047], [4.324, 9.777, 21.661], [0.19, 1.032, 21.947], [8.104, 2.78, 23.051], [3.048, 8.192, 19.177], [8.104, 6.281, 23.054], [2.853, 6.276, 23.056], [0.189, 8.031, 21.948], [3.997, 8.028, 23.479], [1.908, 2.751, 19.391], [4.002, 4.527, 23.48], [5.658, 9.746, 17.893], [5.438, 8.029, 21.951], [0.545, 8.042, 19.684], [4.326, 6.279, 21.668], [9.82, 1.044, 18.013], [1.556, 8.028, 23.424], [0.193, 4.532, 21.951], [3.692, 3.14, 18.17], [1.946, 9.851, 19.493], [9.248, 1.029, 23.472], [9.575, 9.782, 21.655], [3.094, 0.973, 19.429], [3.996, 1.023, 23.474], [1.606, 2.788, 21.467], [3.588, 0.468, 16.629], [3.297, 8.132, 16.314], [3.718, 5.913, 18.174], [4.676, 7.893, 17.865], [5.443, 4.531, 21.955], [5.603, 4.512, 19.651], [2.132, 9.803, 16.061], [1.616, 0.567, 14.659], [4.329, 2.781, 21.667], [1.602, 9.779, 21.465], [9.252, 4.529, 23.474], [5.438, 1.029, 21.949], [8.339, 8.122, 19.428], [9.938, 7.969, 17.892], [1.559, 4.531, 23.429], [0.474, 8.387, 16.064], [9.576, 6.281, 21.664], [5.153, 9.598, 11.886], [8.763, 2.74, 18.009], [4.317, 2.309, 10.594], [9.979, 5.975, 13.141], [6.827, 4.897, 12.244], [9.387, 9.776, 15.296], [6.184, 1.424, 12.914], [4.248, 4.879, 13.098], [2.613, 3.13, 14.162], [8.914, 9.67, 17.387], [5.268, 3.097, 15.012], [4.064, 6.339, 10.672], [1.8, 6.759, 15.906]]}, "run_times": ["melt and quench of 2 cells with the learned potential PET-MAD, 64 runs (157 atoms): 2,213 to 6,063 s each on 4 vCPUs (AMD EPYC, Intel Xeon).", "r²SCAN relaxation, 122 runs (157 atoms): 121 to 1,077 s each on 16 vCPUs (AMD EPYC, Intel Xeon).", "HSE06 single point, 4 runs (157 atoms): 434 to 821 s each on 16 vCPUs (AMD EPYC, Intel Xeon)."]}